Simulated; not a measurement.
{"formula": "Y2MnGa6", "space_group": "Fm-3m", "property": "Bader charges", "method": {"name": "r²SCAN, with Bader's analysis of the density", "program": "our DFT code", "known_error": "In our tests on over 100 crystals, our DFT code's and VASP's mean charges of an element differed by 0.01 e in the median, and by about 0.3 e at most, in perchlorates, where our DFT code's match a calculation with all the electrons."}, "notes": ["A Bader charge is not an oxidation state: in a salt it's usually smaller, and in an alloy it also counts how the atoms share the space.", "Our own script averages the atoms' charges, and gives any maximum of the density on a bond between two like atoms of a non-metal or metalloid to those atoms.", "Electrons between the atoms, as in an electride, count as an atom's unless the density has a maximum there.", "The remaining notes are on the crystal's structure and ground state.", "r²SCAN can give a metal moments that are too large, or that the real one lacks, and can choose the wrong order."], "structure": {"cell": {"a": 8.722}, "sites": [["Y", "8c", 0.25, 0.25, 0.25], ["Mn", "4a", 0, 0, 0], ["Ga", "24e", 0.2834, 0, 0]], "relaxed_in": "r²SCAN", "starting_structure": "a calculated one from the Alexandria database"}, "values": {"mean_charges_e": {"Y": 1.61, "Mn": 0.26, "Ga": -0.58}, "mean_basin_volumes_Å3": {"Y": 16.0, "Mn": 13.7, "Ga": 20.0}}, "ground_state": {"method": "r²SCAN", "program": "our DFT code", "energy_above_hull_meV_per_atom": 0, "magnetic_order": "ferromagnetic"}, "run_times": {"this_property": ["Our DFT code, r²SCAN single point with Bader charges (9 atoms, 8×8×8 k-mesh, spin-polarised): 34 s on 4 vCPUs (AMD EPYC)."]}}